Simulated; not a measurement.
{"formula": "Cu4FeGe2S7", "space_group": "C2", "property": "surface energy and band edges", "of": {"face": "(0 0 1)", "terminations": ["S, with Cu at 0.55 Å and S at 1.19 Å beneath it as cut", "Cu, with S at 0.64 Å and Ge at 1.24 Å beneath it as cut"]}, "method": {"name": "r²SCAN on a slab", "program": "dft"}, "notes": ["The cut breaks 9.6 Cu–S (2.27 to 2.30 Å) and 3.2 Ge–S (2.33 Å) bonds per nm², for the two new faces together.", "The slab's two sides differ, so its energy and stress are their means, and any pair of numbers is in the order of the terminations.", "The slab is bare and stoichiometric. A learned potential (PET-OMat) chose its cut.", "The remaining notes are on the crystal's structure and ground state.", "r²SCAN can choose the wrong magnetic order, or give one to a crystal that really has none."], "caution": "Some of these results are doubtful; see the notes after them.", "values": {"mean_surface_energy_J_per_m2": null, "ionisation_energy_eV": null, "electron_affinity_eV": null}, "structure": {"cell": {"a": 11.708, "b": 5.315, "c": 8.343, "beta": 98.55}, "sites": [["Cu", "4c", 0.1422, 0, 0.4335], ["Cu", "4c", 0.2118, 0.5029, 0.1429], ["Fe", "2a", 0, 0.0105, 0], ["Ge", "4c", 0.0754, 0.5195, 0.7167], ["S", "2b", 0, 0.2617, 0.5], ["S", "4c", 0.0705, 0.7556, 0.2168], ["S", "4c", 0.1445, 0.2593, 0.9229], ["S", "4c", 0.2171, 0.7508, 0.6444]], "relaxed_in": "r²SCAN", "starting_structure": "a calculated one from the Open Quantum Materials Database", "slab": {"atoms": 84, "thickness_A": 24.8, "surface_cell": {"a": 6.43, "b": 9.89, "gamma": 101.9}}}, "ground_state": {"method": "r²SCAN", "program": "dft", "energy_above_hull_meV_per_atom": 0, "magnetic_order": "antiferromagnetic"}, "notes_on_the_results": {"notes": ["As cut, the slab has an electric field inside, from a polar cut or from charge that passes between its sides, and it wasn't relaxed. Another termination of this face needn't have one. Such a field tilts a slab's levels, and makes its energy depend on its thickness. So its figures are unreliable, and none is given as a value.", "The remaining notes are on the crystal's structure and ground state.", "Without a U, the gap in r²SCAN of a compound with moments on an open d shell can be several times too narrow."], "on_the_method": {"known_error": "None applies, since it gives no value."}}, "run_times": {"this_property": ["The learned potential PET-OMat, first guess at the structure, which DFT may not use (28 atoms): 10 s on 4 vCPUs (AMD EPYC).", "The learned potential PET-OMat, screening and relaxations of candidate slabs, 7 runs: from 13 s (at most 96 atoms) to 5.3 min (at most 172 atoms, 8 faces) on 16 vCPUs (AMD EPYC), summing to 14 min.", "r²SCAN relaxation in a fixed cell, 5 runs (spin-polarised, cell with vacuum): from 1.9 min (56 atoms, 9 k-points, 5 steps) to 11 min (140 atoms, 6 k-points, 6 steps) on 16 vCPUs, summing to 32 min.", "r²SCAN relaxation in a fixed cell, 2 runs (12 k-points, spin-polarised, cell with vacuum, 5 steps): 7.5 min (112 atoms) and 19 min (168 atoms) on 32 vCPUs.", "r²SCAN single point, 2 runs (24 k-points, spin-polarised, cell with vacuum): 13 min (112 atoms) and 25 min (168 atoms) on 32 vCPUs (Intel Xeon).", "r²SCAN single point, 16 runs (spin-polarised): from 41 s (56 atoms, 4 k-points, cell with vacuum) to 21 min (84 atoms, 54 k-points, cell with vacuum) on 16 vCPUs (AMD EPYC), summing to 85 min.", "r²SCAN single point with band energies (168 atoms, 24 k-points, bands at 14 k-points, spin-polarised, cell with vacuum): 39 min on 32 vCPUs (Intel Xeon).", "r²SCAN single point with band energies, 4 runs (spin-polarised): from 17 s (28 atoms, 18 k-points, bands at 1 k-point) to 16 min (140 atoms, 9 k-points, bands at 14 k-points, cell with vacuum) on 16 vCPUs (AMD EPYC), summing to 24 min.", "HSE06 single point with band energies (28 atoms, 18 k-points, bands at 6 k-points, spin-polarised): 97 s on 32 vCPUs (AMD EPYC).", "HSE06 single point, 2 runs (4 k-points, spin-polarised, cell with vacuum): 6.7 min (56 atoms) and 24 min (84 atoms) on 16 vCPUs (AMD EPYC).", "Together these used 106 vCPU-hours.", "These runs were for 5 cuts of its faces together."]}}